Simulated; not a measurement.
{"series": "Responses to fields and strains: Al0.67Sc0.33N with n Mg on cation sites and n O on anion sites, in a cell of 48 formula units, stress-free", "what_changes": "the number n", "about": "These values are gathered from the members' own records, and the series may have further members that aren't given here. A pair of members is compared in the methods that have both. The methods disagree on it if two put it in opposite orders, each by more than any stated margin, and it's otherwise too close to tell if one is within that margin. Signs are counted likewise. A percentage is null where the mean size is within the margin. Agreement between methods doesn't show that they're right.", "quantities": [{"quantity": "the wurtzite phase's static permittivity along c", "methods_and_checks": ["DFT, for one domain at 0 K, from structures that the learned potential PET-MAD proposed. Each functional has its own relaxations. Against measurements, the static permittivity of stress-free cells in r²SCAN+rVV10 had errors of −35 to +15% (9 values) in AlN and its alloys."], "members": [{"member": "n = 0 (Al32Sc16N48)", "r²SCAN+rVV10": 12.93, "r²SCAN": 12.89, "PBEsol": 13.91, "LDA": 13.76, "HSE06": 12.78}, {"member": "n = 1 (Al31Sc16MgN47O)", "r²SCAN+rVV10": 13.07, "r²SCAN": 12.99, "PBEsol": 14.1, "LDA": 14.01, "HSE06": 12.92}, {"member": "n = 2 (Al30Sc16Mg2N46O2)", "r²SCAN+rVV10": 13.75, "r²SCAN": 13.66, "PBEsol": 14.95, "LDA": 14.89, "HSE06": 13.64}, {"member": "n = 4 (Al28Sc16Mg4N44O4)", "r²SCAN+rVV10": 14.2, "r²SCAN": 14.18, "PBEsol": 15.42, "LDA": 15.24, "HSE06": 14.15}], "agreement": {"margin": 0.05, "all methods": {"on_each_member's_sign": {"agree": 4, "disagree": 0}, "on_each_pair's_order": {"agree": 6, "disagree": 0}}, "r²SCAN against r²SCAN+rVV10": {"on_each_member's_sign": {"agree": 4, "disagree": 0}, "on_each_pair's_order": {"agree": 6, "disagree": 0}, "mean_difference": -0.0575, "mean_absolute_difference_as_percent_of_the_mean_size": 0.4, "mean_absolute_difference_in_changes_between_members_as_percent_of_their_mean_size": 5.6}, "PBEsol against r²SCAN+rVV10": {"on_each_member's_sign": {"agree": 4, "disagree": 0}, "on_each_pair's_order": {"agree": 6, "disagree": 0}, "mean_difference": 1.11, "mean_absolute_difference_as_percent_of_the_mean_size": 8.2, "mean_absolute_difference_in_changes_between_members_as_percent_of_their_mean_size": 19.8}, "LDA against r²SCAN+rVV10": {"on_each_member's_sign": {"agree": 4, "disagree": 0}, "on_each_pair's_order": {"agree": 6, "disagree": 0}, "mean_difference": 0.988, "mean_absolute_difference_as_percent_of_the_mean_size": 7.3, "mean_absolute_difference_in_changes_between_members_as_percent_of_their_mean_size": 22.9}, "HSE06 against r²SCAN+rVV10": {"on_each_member's_sign": {"agree": 4, "disagree": 0}, "on_each_pair's_order": {"agree": 6, "disagree": 0}, "mean_difference": -0.115, "mean_absolute_difference_as_percent_of_the_mean_size": 0.9, "mean_absolute_difference_in_changes_between_members_as_percent_of_their_mean_size": 7.6}}}, {"quantity": "the wurtzite phase's e33, in C/m²", "methods_and_checks": ["DFT, for one domain at 0 K, from structures that the learned potential PET-MAD proposed. Each functional has its own relaxations. Against measurements, the constants e of stress-free cells in r²SCAN+rVV10 had errors of −13 to +24% (14 values) in AlN and its alloys."], "members": [{"member": "n = 0 (Al32Sc16N48)", "r²SCAN+rVV10": 2.52, "r²SCAN": 2.41, "PBEsol": 2.69, "LDA": 2.85, "HSE06": 2.53}, {"member": "n = 1 (Al31Sc16MgN47O)", "r²SCAN+rVV10": 2.65, "r²SCAN": 2.52, "PBEsol": 2.83, "LDA": 3.02, "HSE06": 2.65}, {"member": "n = 2 (Al30Sc16Mg2N46O2)", "r²SCAN+rVV10": 2.86, "r²SCAN": 2.73, "PBEsol": 3.07, "LDA": 3.26, "HSE06": 2.87}, {"member": "n = 4 (Al28Sc16Mg4N44O4)", "r²SCAN+rVV10": 2.92, "r²SCAN": 2.82, "PBEsol": 3.11, "LDA": 3.27, "HSE06": 2.93}], "agreement": {"margin": 0.015, "all methods": {"on_each_member's_sign": {"agree": 4, "disagree": 0}, "on_each_pair's_order": {"agree": 5, "disagree": 0, "too_close_to_tell": 1}}, "r²SCAN against r²SCAN+rVV10": {"on_each_member's_sign": {"agree": 4, "disagree": 0}, "on_each_pair's_order": {"agree": 6, "disagree": 0}, "mean_difference": -0.117, "mean_absolute_difference_as_percent_of_the_mean_size": 4.3, "mean_absolute_difference_in_changes_between_members_as_percent_of_their_mean_size": 7.8}, "PBEsol against r²SCAN+rVV10": {"on_each_member's_sign": {"agree": 4, "disagree": 0}, "on_each_pair's_order": {"agree": 6, "disagree": 0}, "mean_difference": 0.188, "mean_absolute_difference_as_percent_of_the_mean_size": 6.8, "mean_absolute_difference_in_changes_between_members_as_percent_of_their_mean_size": 9.2}, "LDA against r²SCAN+rVV10": {"on_each_member's_sign": {"agree": 4, "disagree": 0}, "on_each_pair's_order": {"agree": 5, "disagree": 0, "too_close_to_tell": 1}, "mean_difference": 0.363, "mean_absolute_difference_as_percent_of_the_mean_size": 13.2, "mean_absolute_difference_in_changes_between_members_as_percent_of_their_mean_size": 16.3}, "HSE06 against r²SCAN+rVV10": {"on_each_member's_sign": {"agree": 4, "disagree": 0}, "on_each_pair's_order": {"agree": 6, "disagree": 0}, "mean_difference": 0.0075, "mean_absolute_difference_as_percent_of_the_mean_size": 0.3, "mean_absolute_difference_in_changes_between_members_as_percent_of_their_mean_size": 2.1}}}, {"quantity": "the wurtzite phase's d33 with its plane clamped, in pm/V", "methods_and_checks": ["DFT, for one domain at 0 K, from structures that the learned potential PET-MAD proposed. Each functional has its own relaxations. Against measurements, the constants d of stress-free cells in r²SCAN+rVV10 had errors of −22 to +28% (9 values) in AlN and its alloys."], "members": [{"member": "n = 0 (Al32Sc16N48)", "r²SCAN+rVV10": 12.06, "r²SCAN": 11.32, "PBEsol": 14.52, "LDA": 15.29, "HSE06": 12.17}, {"member": "n = 1 (Al31Sc16MgN47O)", "r²SCAN+rVV10": 13.35, "r²SCAN": 12.43, "PBEsol": 16.18, "LDA": 17.23, "HSE06": 13.45}, {"member": "n = 2 (Al30Sc16Mg2N46O2)", "r²SCAN+rVV10": 15.38, "r²SCAN": 14.41, "PBEsol": 19.0, "LDA": 19.99, "HSE06": 15.63}, {"member": "n = 4 (Al28Sc16Mg4N44O4)", "r²SCAN+rVV10": 16.28, "r²SCAN": 15.54, "PBEsol": 19.81, "LDA": 20.48, "HSE06": 16.54}], "agreement": {"margin": 0.05, "all methods": {"on_each_member's_sign": {"agree": 4, "disagree": 0}, "on_each_pair's_order": {"agree": 6, "disagree": 0}}, "r²SCAN against r²SCAN+rVV10": {"on_each_member's_sign": {"agree": 4, "disagree": 0}, "on_each_pair's_order": {"agree": 6, "disagree": 0}, "mean_difference": -0.843, "mean_absolute_difference_as_percent_of_the_mean_size": 5.9, "mean_absolute_difference_in_changes_between_members_as_percent_of_their_mean_size": 5.9}, "PBEsol against r²SCAN+rVV10": {"on_each_member's_sign": {"agree": 4, "disagree": 0}, "on_each_pair's_order": {"agree": 6, "disagree": 0}, "mean_difference": 3.11, "mean_absolute_difference_as_percent_of_the_mean_size": 21.8, "mean_absolute_difference_in_changes_between_members_as_percent_of_their_mean_size": 28.5}, "LDA against r²SCAN+rVV10": {"on_each_member's_sign": {"agree": 4, "disagree": 0}, "on_each_pair's_order": {"agree": 6, "disagree": 0}, "mean_difference": 3.98, "mean_absolute_difference_as_percent_of_the_mean_size": 27.9, "mean_absolute_difference_in_changes_between_members_as_percent_of_their_mean_size": 30.4}, "HSE06 against r²SCAN+rVV10": {"on_each_member's_sign": {"agree": 4, "disagree": 0}, "on_each_pair's_order": {"agree": 6, "disagree": 0}, "mean_difference": 0.18, "mean_absolute_difference_as_percent_of_the_mean_size": 1.3, "mean_absolute_difference_in_changes_between_members_as_percent_of_their_mean_size": 4.2}}}, {"quantity": "the wurtzite phase's thickness coupling kt², in %", "methods_and_checks": ["DFT, for one domain at 0 K, from structures that the learned potential PET-MAD proposed. Each functional has its own relaxations. Against measurements, the coupling of stress-free cells in r²SCAN+rVV10 had errors of −4 to +94% (7 values) in AlN and its alloys."], "members": [{"member": "n = 0 (Al32Sc16N48)", "r²SCAN+rVV10": 21.0, "r²SCAN": 19.3, "PBEsol": 24.0, "LDA": 26.4, "HSE06": 21.4}, {"member": "n = 1 (Al31Sc16MgN47O)", "r²SCAN+rVV10": 23.4, "r²SCAN": 21.4, "PBEsol": 26.8, "LDA": 29.6, "HSE06": 23.8}, {"member": "n = 2 (Al30Sc16Mg2N46O2)", "r²SCAN+rVV10": 26.5, "r²SCAN": 24.6, "PBEsol": 30.6, "LDA": 33.1, "HSE06": 27.1}, {"member": "n = 4 (Al28Sc16Mg4N44O4)", "r²SCAN+rVV10": 27.4, "r²SCAN": 25.9, "PBEsol": 31.1, "LDA": 33.2, "HSE06": 27.9}], "agreement": {"margin": 0.15, "all methods": {"on_each_member's_sign": {"agree": 4, "disagree": 0}, "on_each_pair's_order": {"agree": 5, "disagree": 0, "too_close_to_tell": 1}}, "r²SCAN against r²SCAN+rVV10": {"on_each_member's_sign": {"agree": 4, "disagree": 0}, "on_each_pair's_order": {"agree": 6, "disagree": 0}, "mean_difference": -1.77, "mean_absolute_difference_as_percent_of_the_mean_size": 7.2, "mean_absolute_difference_in_changes_between_members_as_percent_of_their_mean_size": 7.6}, "PBEsol against r²SCAN+rVV10": {"on_each_member's_sign": {"agree": 4, "disagree": 0}, "on_each_pair's_order": {"agree": 6, "disagree": 0}, "mean_difference": 3.55, "mean_absolute_difference_as_percent_of_the_mean_size": 14.4, "mean_absolute_difference_in_changes_between_members_as_percent_of_their_mean_size": 16.1}, "LDA against r²SCAN+rVV10": {"on_each_member's_sign": {"agree": 4, "disagree": 0}, "on_each_pair's_order": {"agree": 5, "disagree": 0, "too_close_to_tell": 1}, "mean_difference": 6.0, "mean_absolute_difference_as_percent_of_the_mean_size": 24.4, "mean_absolute_difference_in_changes_between_members_as_percent_of_their_mean_size": 17.9}, "HSE06 against r²SCAN+rVV10": {"on_each_member's_sign": {"agree": 4, "disagree": 0}, "on_each_pair's_order": {"agree": 6, "disagree": 0}, "mean_difference": 0.475, "mean_absolute_difference_as_percent_of_the_mean_size": 1.9, "mean_absolute_difference_in_changes_between_members_as_percent_of_their_mean_size": 3.1}}}, {"quantity": "the wurtzite phase's C33, in GPa", "methods_and_checks": ["DFT, for one domain at 0 K, from structures that the learned potential PET-MAD proposed. Each functional has its own relaxations. Against measurements, the stiffness of stress-free cells in r²SCAN+rVV10 had errors of −16 to +14% (19 values) in AlN and its alloys."], "members": [{"member": "n = 0 (Al32Sc16N48)", "r²SCAN+rVV10": 209.0, "r²SCAN": 213.0, "PBEsol": 185.0, "LDA": 187.0, "HSE06": 208.0}, {"member": "n = 1 (Al31Sc16MgN47O)", "r²SCAN+rVV10": 198.0, "r²SCAN": 203.0, "PBEsol": 175.0, "LDA": 175.0, "HSE06": 197.0}, {"member": "n = 2 (Al30Sc16Mg2N46O2)", "r²SCAN+rVV10": 186.0, "r²SCAN": 190.0, "PBEsol": 161.0, "LDA": 163.0, "HSE06": 184.0}, {"member": "n = 4 (Al28Sc16Mg4N44O4)", "r²SCAN+rVV10": 179.0, "r²SCAN": 182.0, "PBEsol": 157.0, "LDA": 160.0, "HSE06": 177.0}], "agreement": {"margin": 1.5, "all methods": {"on_each_member's_sign": {"agree": 4, "disagree": 0}, "on_each_pair's_order": {"agree": 6, "disagree": 0}}, "r²SCAN against r²SCAN+rVV10": {"on_each_member's_sign": {"agree": 4, "disagree": 0}, "on_each_pair's_order": {"agree": 6, "disagree": 0}, "mean_difference": 4.0, "mean_absolute_difference_as_percent_of_the_mean_size": 2.1, "mean_absolute_difference_in_changes_between_members_as_percent_of_their_mean_size": 5.9}, "PBEsol against r²SCAN+rVV10": {"on_each_member's_sign": {"agree": 4, "disagree": 0}, "on_each_pair's_order": {"agree": 6, "disagree": 0}, "mean_difference": -23.5, "mean_absolute_difference_as_percent_of_the_mean_size": 12.2, "mean_absolute_difference_in_changes_between_members_as_percent_of_their_mean_size": 9.8}, "LDA against r²SCAN+rVV10": {"on_each_member's_sign": {"agree": 4, "disagree": 0}, "on_each_pair's_order": {"agree": 6, "disagree": 0}, "mean_difference": -21.8, "mean_absolute_difference_as_percent_of_the_mean_size": 11.3, "mean_absolute_difference_in_changes_between_members_as_percent_of_their_mean_size": 12.7}, "HSE06 against r²SCAN+rVV10": {"on_each_member's_sign": {"agree": 4, "disagree": 0}, "on_each_pair's_order": {"agree": 6, "disagree": 0}, "mean_difference": -1.5, "mean_absolute_difference_as_percent_of_the_mean_size": 0.8, "mean_absolute_difference_in_changes_between_members_as_percent_of_their_mean_size": 3.9}}}]}